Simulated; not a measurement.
{"formula": "CdGe0.625Si0.375P2", "space_group": "I-42d", "property": "random alloy", "of": {"alloy": "CdGe1-xSixP2", "x": 0.375}, "method": {"name": "r²SCAN on a special quasirandom cell of 128 atoms, at 0 K and without the entropy of mixing; the gap is HSE06's without spin–orbit coupling, self-consistent on one k-point, plus what a dense mesh adds in the end members, and with degenerate band edges averaged", "program": "The DFT code, and icet 4.0 for the arrangement", "known_error": "In our tests on 14 alloys of tetrahedral semiconductors, the gap (with spin–orbit coupling, where that was calculated) was on average 0.2 eV narrower than the measured one (mostly at low temperature); outside the nitrides the bowing was on average 0.1 eV off, and usually too small; and six alloys' interaction parameters lay on average 0.03 eV from those fitted to phase diagrams, usually above."}, "notes": ["The distances are means over each shared site's 4 nearest atoms.", "The formation energy is relative to hcp Cd, diamond Si, diamond Ge and black P (measured enthalpies usually start from red P or else from white P, which lies higher)."], "caution": "Some of these results are doubtful; see the notes after them.", "structure": {"cell": {"a": 5.736, "c": 10.696}, "sites": [["Cd", "4a", 0, 0, 0], [{"Ge": 0.625, "Si": 0.375}, "4b", 0, 0, 0.5], ["P", "8d", 0.2882, 0.25, 0.125]], "relaxed_in": "r²SCAN", "starting_structure": "one between the relaxed CdGeP2 and CdSiP2, both begun in the structure of CdGeP2, which is a measured one from the Crystallography Open Database"}, "values": {"band_gap_eV": 2.02, "band_gap_with_spin_orbit_eV": 2.02, "gap_type": "direct", "valence_top_at": "Γ", "conduction_bottom_at": "Γ", "end_members_gaps_in_this_structure_eV": {"CdGeP2": 1.67, "CdSiP2": 2.01}, "mixing_energy_meV_per_atom": 1.1, "interaction_parameter_eV_per_shared_site": 0.019, "formation_energy_eV_per_atom": -0.214, "density_g_per_cm3": 4.35, "volume_Å3_per_atom": 21.99, "volume_above_vegards_law_percent": 0.0, "mean_nearest_neighbour_distances_Å": {"Ge–P": 2.33, "Si–P": 2.26}}, "ground_state": {"method": "r²SCAN", "program": "dft", "energy_above_hull_meV_per_atom": 1}, "notes_on_the_results": {"notes": ["The gap lies 0.22 eV above the line between the end members', probably because one band edge is a different state in each end member, and the two states cross in between: in four of seven chalcopyrite alloys with Si, our gaps first rose steeply with x, and then far less or not at all. The bowing is then taken between unlike states.", "The structure is the supercell's average, in CdGeP2's symmetry, and the atoms lie up to 0.08 Å from its sites. A learned potential took the relaxation's first steps, and DFT finished it."]}, "run_times": {"this_property": ["r²SCAN single point, 3 runs (8 atoms): from 6 s (75 k-points, spin-polarised) to 13 s (128 k-points) on 4 vCPUs (AMD EPYC), summing to 25 s.", "r²SCAN relaxation (8 atoms, 75 k-points, 4 steps): 6 s on 4 vCPUs (AMD EPYC).", "r²SCAN single point with band energies, 2 runs (8 atoms, 75 k-points): 4 s (bands at 3 k-points) and 6 s (bands at 38 k-points) on 4 vCPUs (AMD EPYC).", "The learned potential PET-MAD, first guess at the structure, which DFT may not use (8 atoms): 18 s on 4 vCPUs (AMD EPYC).", "r²SCAN single point, 3 runs (8 atoms): from 7 s (75 k-points, spin-polarised) to 9 s (245 k-points) on 4 vCPUs (AMD EPYC), summing to 24 s.", "r²SCAN relaxation (8 atoms, 75 k-points, 4 steps): 8 s on 4 vCPUs (AMD EPYC).", "r²SCAN relaxation (128 atoms, 2×2×2 k-mesh, 4 steps): 2.3 min on 16 vCPUs (AMD EPYC).", "r²SCAN single point with band energies, 4 runs (8 atoms): from 4 s (16 k-points, bands at 4 k-points) to 9 s (75 k-points, bands at 38 k-points) on 4 vCPUs (AMD EPYC), summing to 25 s.", "r²SCAN single point with band energies (128 atoms, 1 k-point, bands at 1 k-point): 30 s on 16 vCPUs (AMD EPYC).", "The learned potential PET-MAD, relaxations of the shaken end members, with the choice of their supercell (128 atoms): 70 s on 4 vCPUs (Intel Xeon).", "HSE06 single point with band energies, 4 runs (8 atoms, bands at 4 k-points): from 17 s (75 k-points) to 19 s (16 k-points) on 16 vCPUs (AMD EPYC), summing to 72 s.", "icet and the learned potential PET-MAD, search for a special quasirandom structure, and its relaxation to start DFT from (128 atoms): 33 s on 4 vCPUs (Intel Xeon).", "r²SCAN+SOC single point with band energies, 2 runs (8 atoms, 16 k-points, bands at 4 k-points): 9 to 13 s each on 4 vCPUs (AMD EPYC).", "HSE06 single point with unfolded bands (128 atoms, 1 k-point, bands at 1 k-point): 25 min on 32 vCPUs (AMD EPYC).", "Together these used 14 vCPU-hours.", "Its runs, timed or not, include those on its pure end members."]}}